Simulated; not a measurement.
{"formula": "PdIn", "space_group": "Pm-3m", "property": "dilute substitutional solute", "of": {"solute": "Si"}, "method": {"name": "r²SCAN supercell, relaxed in a fixed cell and corrected for its strain", "program": "dft", "known_error": "In pure non-magnetic metals, plain r²SCAN missed 22 measured heats of solution by 0.13 eV on average and up to 0.5, 32 changes of volume by 0.6 Å³ and up to 3.8, with transition metals' the worst, and 18 bindings with a vacancy by 0.07 eV and up to 0.2, and all three heats at saturation were 0.3 to 0.7 eV too high; no compound was checked."}, "notes": ["One atom of Si took the place of one of In or Pd in a supercell of 54 atoms that repeats every 9.8 Å, and the atoms were relaxed in the fixed cell. Each of two unlike sites was calculated.", "The remaining notes are on the crystal's structure and ground state.", "A real form can lie above another if it is made at high pressure or temperature. DFT can also misrank two forms, as r²SCAN puts rutile above anatase, and hcp Co above bcc."], "caution": "The crystal's structure or ground state is in some doubt; see the notes after the results.", "values": {"replaces": "In", "heat_of_solution_from_its_element_eV": 0.16, "chemical_potential_of_the_replaced_atom_for_that_heat_from_its_element_eV": -0.49, "heat_of_solution_at_saturation_eV": 0.89, "change_of_volume_Å3_per_solute_atom": -4.2, "strongest_binding_with_a_neighbouring_vacancy_that_is_not_rare_at_that_chemical_potential_eV": -0.18, "that_vacancy_is_of": "Pd"}, "structure": {"cell": {"a": 3.267}, "sites": [["Pd", "1a", 0, 0, 0], ["In", "1b", 0.5, 0.5, 0.5]], "relaxed_in": "r²SCAN", "starting_structure": "a calculated one from the Materials Project"}, "ground_state": {"method": "r²SCAN", "program": "dft", "energy_above_hull_meV_per_atom": 6, "magnetic_order": "none"}, "notes_on_the_results": {"notes": ["Its heat of solution on In is 0.16 eV, counted from Si (space group Fd-3m). That is for the growth of the host that favours the solute most, with a chemical potential, counted from the element at 0 K, of −0.49 eV for In, in equilibrium with solid Pd₁₃In₉ (structure by analogy) and solid Pd₂In₃ from the Materials Project. The heat would be 2.01 eV on Pd, in the growth that favours each. At saturation the heat on In is 0.89 eV, with chemical potentials, counted from the elements at 0 K, of −0.73 eV for Si and −0.49 eV for In, in equilibrium with solid Pd₁₃In₉ (structure by analogy), solid Pd₂In₃ from the Materials Project and solid Pd₂Si from the Materials Project. That heat depends on how stable solid Pd₁₃In₉ really is, for which only a predicted structure was used. The higher the heat at saturation, the less dissolves.", "With the Si on In, relaxing moves the nearest atoms: 8 Pd by 0.28 Å inwards; 6 In by 0.09 Å outwards. The Si stays on the site, and as nearest neighbours has 8 Pd at 2.55 Å and 6 In at 3.36 Å. By the cell's stress and the host's bulk modulus, each atom of Si would shrink the crystal by 4.2 Å³, or 24% of a mean atom's volume. This state has no moments, and no run started with one on the solute.", "On Pd the Si would change the volume by +5.0 Å³, and has 8 In at 2.88 Å and 6 Pd at 3.29 Å.", "Its binding energy with a vacancy of Pd at 2.83 Å is −0.18 eV, so they repel. There the Si, which is on In, moves 0.03 Å away from the empty site. With other neighbours it is 0.20 eV for In at 3.27 Å. Each is counted from the solute and the vacancy in cells of their own, with every cell corrected for its strain. A lone vacancy takes 0.14 eV on Pd and 0.89 eV on In, in the growth for which the heat of solution is given. A kind that takes over 0.3 eV more than the cheapest is rare, and its binding doesn't count. In the cell that gives the binding of −0.18 eV, one In lies 5.7 Å away, about as far as the supercell reaches, yet its bond to one In, which is 4.6 Å from the defect, goes from 3.27 to 3.16 Å. So the distortion may be that of the defect and its copies together, and a lone one's may differ.", "No site between the atoms was calculated. Each cell was relaxed again after the Si, or a lone vacancy's neighbour, had been pushed 0.3 Å off its place, so that no symmetry could hold it. That gained no more than 0.02 eV. A lower form may still have been missed. Zero-point motion and the entropy of vibrations are left out.", "The remaining notes are on the crystal's structure and ground state.", "Another structure of this formula, one built by analogy with a form of PdAl, in space group P2_13, lies 6 meV per atom below the crystal."]}, "run_times": {"this_property": ["Choice of a supercell: 4 s on 16 vCPUs (AMD EPYC).", "r²SCAN single point (2 atoms, 6,912 k-points): 6 s on 4 vCPUs (AMD EPYC).", "r²SCAN single point, 2 runs (2 atoms, 6,912 k-points): 7 to 9 s each on 4 vCPUs (AMD EPYC).", "r²SCAN single point, 12 runs: from 17 s (54 atoms, 3×3×3 k-mesh, spin-polarised) to 1.8 min (53 atoms, 256 k-points) on 16 vCPUs, summing to 9.2 min.", "r²SCAN relaxation in a fixed cell, 18 runs (3×3×3 k-mesh): from 13 s (54 atoms, 4 steps) to 2.0 min (53 atoms, 8 steps) on 16 vCPUs (AMD EPYC), summing to 14 min.", "Together these used 6.2 vCPU-hours.", "Its runs, timed or not, include those on the perfect crystal, but not any shared ones behind its elements' energies and its competing phases."]}}